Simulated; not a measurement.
{"formula": "Na14Mn2O9", "space_group": "P-3", "property": "electric field gradients and quadrupole couplings", "method": {"name": "r²SCAN+U (U = 1.7 eV on Mn)", "program": "dft", "known_error": "In our tests on 74 crystals, none a known magnet or with a U, 83 quadrupole couplings lay typically 10% from the measured ones, but small ones can be far off, and in four salts with nearly degenerate d orbitals Fe's Mössbauer splittings were mostly 1.6 to 3 times too large."}, "notes": ["The gradients are for atoms at rest. Vzz is the tensor's principal value of largest size. A coupling is the size of eQVzz/h, for the isotope's tabulated quadrupole moment Q (Stone, IAEA, INDC(NDS)-0833, 2021). A site's number counts its element's sites in the structure's order.", "The gradients are those of the magnetic state, whose order, uneven filling of the orbitals or slight distortion can give a site a gradient or an asymmetry that the structure's symmetry forbids. Where it makes a site's atoms differ, the largest is given. An NQR line leaves out the hyperfine field of that order, which would split it.", "The remaining notes are on the crystal's structure and ground state.", "In our tests on oxides of divalent Mn or Ni, the gap in r²SCAN with a U was mostly too narrow, by up to 1.8 eV.", "r²SCAN+U can choose the wrong magnetic order, or give one to a crystal that really has none."], "structure": {"cell": {"a": 6.625, "c": 9.287}, "sites": [["Na", "2c", 0, 0, 0.2522], ["Na", "6g", 0.0398, 0.36, 0.0912], ["Na", "6g", 0.0663, 0.6901, 0.4088], ["Mn", "2d", "1/3", "2/3", 0.7379], ["O", "1a", 0, 0, 0], ["O", "2d", "1/3", "2/3", 0.9615], ["O", "6g", 0.0525, 0.6953, 0.6625]], "relaxed_in": "r²SCAN+U (U = 1.7 eV on Mn)", "starting_structure": "a measured one from the Crystallography Open Database"}, "values": {"sites": {"Na1": {"Vzz_1e21_V_per_m2": -0.34, "asymmetry": 0.0, "Vzz_axis": "along c (towards a neighbouring O)", "isotope": "23Na", "quadrupole_coupling_size_MHz": 0.867, "highest_NQR_line_MHz": 0.433}, "Na2": {"Vzz_1e21_V_per_m2": -1.4, "asymmetry": 0.79, "Vzz_axis": "at 22° to its shortest bond (to O)", "isotope": "23Na", "quadrupole_coupling_size_MHz": 3.51, "highest_NQR_line_MHz": 1.93}, "Na3": {"Vzz_1e21_V_per_m2": -1.31, "asymmetry": 0.78, "Vzz_axis": "at 24° to its shortest bond (to O)", "isotope": "23Na", "quadrupole_coupling_size_MHz": 3.28, "highest_NQR_line_MHz": 1.8}, "Mn": {"Vzz_1e21_V_per_m2": -0.25, "asymmetry": 0.0, "isotope": "55Mn", "quadrupole_coupling_size_MHz": 1.99, "highest_NQR_line_MHz": 0.596}, "O1": {"Vzz_1e21_V_per_m2": -0.37, "asymmetry": 0.0, "isotope": "17O", "quadrupole_coupling_size_MHz": 0.232, "highest_NQR_line_MHz": 0.07}, "O2": {"Vzz_1e21_V_per_m2": 2.42, "asymmetry": 0.0, "isotope": "17O", "quadrupole_coupling_size_MHz": 1.5, "highest_NQR_line_MHz": 0.449}, "O3": {"Vzz_1e21_V_per_m2": 1.75, "asymmetry": 0.58, "isotope": "17O", "quadrupole_coupling_size_MHz": 1.09, "highest_NQR_line_MHz": 0.308}}}, "ground_state": {"method": "r²SCAN+U", "program": "dft", "energy_above_hull_meV_per_atom": 0, "magnetic_order": "ferromagnetic"}, "run_times": {"this_property": ["r²SCAN+U single point with electric field gradients (25 atoms, 144 k-points, spin-polarised): 26 s on 16 vCPUs (AMD EPYC)."]}}